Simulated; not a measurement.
{"material": "amorphous Hf₀.₉Al₀.₁O₁.₉₅ on Si", "family": "amorphous insulators on silicon, germanium and other cubic channels", "design": {"channel": "Si", "host": "Hf", "guest": "Al", "share": 0.1, "nitrogen": 0}, "what": "one periodic stack of amorphous Hf₀.₉Al₀.₁O₁.₉₅ and Si(001), with two interfaces", "formula": "Al4Hf34O90Si88", "method": "A stack is periodic, with two abrupt interfaces on Si(001), and has no native oxide, interlayer, hydrogen or fixed charge. The insulator has just enough extra anions to take the electrons of the faces' cut bonds. The insulator was melted and quenched between the faces by the learned potential PET-MAD, with every mass set to 25 u, under restraints that keep the channel whole, its back bonds free of anions, the anions apart and the film unpolarised. Then r²SCAN relaxed it for up to about eight steps at one k-point, with the channel's inner planes held, and lined up the two sides by the potentials at their atoms. The insulator's edges are medians over 6 cells of the glass alone, which PET-MAD quenched and r²SCAN relaxed. They are from PBE0 with 1/ε∞ of exact exchange, in one snapshot of PET-MAD's zero-point and 300 K vibrations. The channel's edges are HSE06's at r²SCAN's lattice, with the valence edge raised as spin–orbit coupling raises r²SCAN's. The code is our DFT code, but for the channel's lattice and spin–orbit shift and the glass's ε∞, which are VASP's.", "check_against_measurements": {"summary": "This method failed its check, against internal photoemission from one group on 12 channels and photoemission from seven groups on silicon. Between channels, a change in the insulator's conduction edge over the channel's valence edge was 0.68 eV off (root mean square), where 0.5 was allowed and predicting no change gives 0.70. A change of insulator was 0.69 eV off for electrons, against 0.64, and 0.87 for holes, against 0.92. Without silica, both were about twice as far off as predicting no change. Against internal photoemission, the conduction edges of insulators other than silica lay 0.5 eV too low on silicon, on average, and 0.5 eV too high on germanium. Barriers for holes were 0.7 eV too high on average, and Al₂O₃'s and HfO₂'s on silicon 0.9 to 2.3 eV too high. Nine of the alloy channels weren't compared, SiGe among them. The channel's gap, which the barrier for electrons subtracts, is unchecked, as are the density, the permittivity and the bonds.", "properties": {}}, "caveats": ["The potential feels no long-range field, and it sets where the ions near the interface end up, and so the interface's dipole. Melting eight pairs again in r²SCAN moved their mean barriers by up to 0.7 eV, and the standard errors leave that out.", "A stack has a gap if r²SCAN gives it over 0.3 eV at its one k-point. The others are averaged in, and the mean is unsound if they are the majority.", "By our own rule, a cell is partly crystallised if its cations' strongest Bragg peak is over half a perfect crystal's. Glassy ones have 0.15 to 0.4 of it, and some lie between.", "The hybrid's gaps of these glasses can miss those of real films by about 2 eV either way. Silica's is 9.9 eV against a measured 8.9 (Afanas'ev and Stesmans, 2000)."], "against_photoemission": "This very pair wasn't compared. In the check's HfO₂ on Si, the insulator's conduction edge over the channel's valence edge is 0.65 eV below the median of 3 series of measurements (whose values span 0.1 eV), and the barrier for holes is 1.12 eV above the median of 6 series of measurements (whose values span 0.6 eV). In the check's Hf₀.₉Si₀.₁O₂ on Si, the insulator's conduction edge over the channel's valence edge is 0.25 eV below one group's measured value, and the barrier for holes is 0.63 eV above one group's measured value. This design may miss by another amount.", "this_stack": {"electron_barrier_ev": 1.331, "hole_barrier_ev": 3.62, "r2scan_gap_at_one_k_point_ev": 1.056}, "mean_of_all_stacks": {"electron_barrier_ev": 1.176, "hole_barrier_ev": 3.774, "percent_with_a_gap": 100.0}, "partly_crystallised": false, "strongest_bragg_peak_of_the_cations": 0.297, "mean_atom_of_the_channel_faces": {"bonds_to_insulator_anions": 2.0, "bonds_to_insulator_cations": 0.0, "bonds_along_the_face": 0.0, "share_with_under_four_bonds": 0.0}, "largest_force_left_ev_angstrom": 0.043, "quench_ps": 13.8, "structure_from_learned_potential": {"lattice_angstrom": [[10.88, 0.0, 0.0], [0.0, 10.88, 0.0], [0.0, 0.0, 30.615]], "sites_fractional": [["Si", 0.0176, 0.022, 0.4479], ["Si", 0.2178, 0.2356, 0.4518], ["Si", 0.9718, 0.4752, 0.4496], ["Si", 0.267, 0.7615, 0.4388], ["Si", 0.467, 0.971, 0.4479], ["Si", 0.7624, 0.2698, 0.4507], ["Si", 0.5168, 0.5251, 0.4419], ["Si", 0.7244, 0.7317, 0.4432], ["Si", 0.1177, 0.3736, 0.4033], ["Si", 0.365, 0.1248, 0.4056], ["Si", 0.12, 0.8785, 0.4012], ["Si", 0.3767, 0.6247, 0.3948], ["Si", 0.6234, 0.3718, 0.4027], ["Si", 0.8715, 0.1279, 0.404], ["Si", 0.6189, 0.8785, 0.4012], ["Si", 0.8725, 0.6215, 0.4026], ["Si", 0.9972, 0.249, 0.3568], ["Si", 0.2487, 0.0014, 0.3565], ["Si", 0.9977, 0.7476, 0.3573], ["Si", 0.2445, 0.4951, 0.3562], ["Si", 0.4958, 0.246, 0.3587], ["Si", 0.7494, 0.0019, 0.3576], ["Si", 0.5023, 0.7534, 0.3537], ["Si", 0.7482, 0.4978, 0.3565], ["Si", 0.125, 0.125, 0.3109], ["Si", 0.375, 0.375, 0.3109], ["Si", 0.125, 0.625, 0.3109], ["Si", 0.375, 0.875, 0.3109], ["Si", 0.625, 0.125, 0.3109], ["Si", 0.875, 0.375, 0.3109], ["Si", 0.625, 0.625, 0.3109], ["Si", 0.875, 0.875, 0.3109], ["Si", 0.0, 0.0, 0.2665], ["Si", 0.25, 0.25, 0.2665], ["Si", 0.0, 0.5, 0.2665], ["Si", 0.25, 0.75, 0.2665], ["Si", 0.5, 0.0, 0.2665], ["Si", 0.75, 0.25, 0.2665], ["Si", 0.5, 0.5, 0.2665], ["Si", 0.75, 0.75, 0.2665], ["Si", 0.125, 0.375, 0.2221], ["Si", 0.375, 0.125, 0.2221], ["Si", 0.125, 0.875, 0.2221], ["Si", 0.375, 0.625, 0.2221], ["Si", 0.625, 0.375, 0.2221], ["Si", 0.875, 0.125, 0.2221], ["Si", 0.625, 0.875, 0.2221], ["Si", 0.875, 0.625, 0.2221], ["Si", 0.0, 0.25, 0.1777], ["Si", 0.25, 0.0, 0.1777], ["Si", 0.0, 0.75, 0.1777], ["Si", 0.25, 0.5, 0.1777], ["Si", 0.5, 0.25, 0.1777], ["Si", 0.75, 0.0, 0.1777], ["Si", 0.5, 0.75, 0.1777], ["Si", 0.75, 0.5, 0.1777], ["Si", 0.125, 0.125, 0.1333], ["Si", 0.375, 0.375, 0.1333], ["Si", 0.125, 0.625, 0.1333], ["Si", 0.375, 0.875, 0.1333], ["Si", 0.625, 0.125, 0.1333], ["Si", 0.875, 0.375, 0.1333], ["Si", 0.625, 0.625, 0.1333], ["Si", 0.875, 0.875, 0.1333], ["Si", 0.0104, 0.9926, 0.0898], ["Si", 0.2479, 0.2527, 0.0902], ["Si", 0.0054, 0.4965, 0.0888], ["Si", 0.2535, 0.7501, 0.0874], ["Si", 0.5012, 0.9993, 0.0876], ["Si", 0.7537, 0.2452, 0.0884], ["Si", 0.5078, 0.4937, 0.0884], ["Si", 0.7522, 0.7495, 0.0889], ["Si", 0.1277, 0.3735, 0.0427], ["Si", 0.3707, 0.1292, 0.0467], ["Si", 0.138, 0.8794, 0.0409], ["Si", 0.3854, 0.6254, 0.0456], ["Si", 0.6349, 0.3675, 0.0416], ["Si", 0.8871, 0.1191, 0.048], ["Si", 0.6321, 0.8777, 0.0431], ["Si", 0.8884, 0.6278, 0.0462], ["Si", 0.0147, 0.2284, 0.0004], ["Si", 0.2355, 0.0352, 0.9961], ["Si", 0.9961, 0.7663, 0.9997], ["Si", 0.2801, 0.4821, 0.0034], ["Si", 0.4806, 0.2613, 0.0015], ["Si", 0.7913, 0.9755, 0.0028], ["Si", 0.5316, 0.7275, 0.0011], ["Si", 0.7528, 0.5157, 0.0031], ["O", 0.4261, 0.8601, 0.8337], ["O", 0.4481, 0.5071, 0.4888], ["O", 0.5071, 0.4924, 0.8172], ["O", 0.2275, 0.6808, 0.4826], ["Hf", 0.183, 0.4573, 0.6396], ["O", 0.0778, 0.1827, 0.817], ["O", 0.0732, 0.5459, 0.6889], ["O", 0.9825, 0.6641, 0.8673], ["Al", 0.1047, 0.7202, 0.7757], ["O", 0.5087, 0.0295, 0.4936], ["O", 0.9103, 0.4058, 0.8342], ["O", 0.2868, 0.5199, 0.5528], ["O", 0.7575, 0.0489, 0.9586], ["O", 0.2487, 0.3016, 0.4972], ["Hf", 0.354, 0.3993, 0.9114], ["Hf", 0.4086, 0.1067, 0.9059], ["Hf", 0.118, 0.6216, 0.5393], ["Hf", 0.8818, 0.6279, 0.6048], ["Hf", 0.2395, 0.1728, 0.6413], ["Hf", 0.6504, 0.6368, 0.9195], ["Hf", 0.9192, 0.5009, 0.7213], ["O", 0.1767, 0.0367, 0.6009], ["Hf", 0.1136, 0.1426, 0.8778], ["O", 0.5229, 0.7539, 0.5402], ["Hf", 0.0284, 0.9389, 0.6359], ["O", 0.5806, 0.417, 0.6417], ["O", 0.0567, 0.707, 0.9565], ["O", 0.7387, 0.5212, 0.8698], ["O", 0.6261, 0.9578, 0.7925], ["O", 0.2841, 0.9507, 0.773], ["O", 0.8538, 0.1226, 0.754], ["O", 0.793, 0.7635, 0.8209], ["O", 0.7675, 0.5296, 0.7646], ["Hf", 0.3866, 0.6558, 0.5208], ["O", 0.9455, 0.3308, 0.7418], ["Hf", 0.7839, 0.0741, 0.6181], ["O", 0.4576, 0.2729, 0.5474], ["O", 0.1882, 0.8461, 0.6494], ["O", 0.7573, 0.7847, 0.9031], ["Hf", 0.9259, 0.8452, 0.8623], ["O", 0.3819, 0.3742, 0.986], ["O", 0.8023, 0.9853, 0.8574], ["Al", 0.3199, 0.3531, 0.5446], ["O", 0.7924, 0.5044, 0.9514], ["O", 0.5077, 0.0247, 0.7286], ["Hf", 0.5774, 0.1469, 0.5373], ["O", 0.2881, 0.5179, 0.8693], ["O", 0.4549, 0.784, 0.6248], ["O", 0.5259, 0.4777, 0.91], ["O", 0.557, 0.7016, 0.8679], ["O", 0.8697, 0.2419, 0.6455], ["O", 0.0668, 0.9621, 0.882], ["O", 0.5338, 0.3703, 0.7343], ["Hf", 0.6679, 0.1202, 0.7578], ["Hf", 0.3974, 0.6517, 0.8365], ["O", 0.9266, 0.9909, 0.5862], ["Hf", 0.4635, 0.8747, 0.7687], ["O", 0.6551, 0.9599, 0.6421], ["O", 0.0553, 0.8406, 0.8111], ["O", 0.9625, 0.9621, 0.4921], ["Al", 0.1114, 0.7017, 0.6708], ["Hf", 0.2377, 0.9255, 0.7111], ["O", 0.1164, 0.1251, 0.9826], ["O", 0.2451, 0.3159, 0.5979], ["O", 0.8951, 0.0199, 0.6706], ["O", 0.376, 0.7962, 0.7127], ["Hf", 0.227, 0.8869, 0.8385], ["O", 0.7621, 0.7644, 0.5888], ["O", 0.3156, 0.0101, 0.9526], ["O", 0.1181, 0.7817, 0.7227], ["Hf", 0.8583, 0.5887, 0.8226], ["O", 0.6209, 0.6281, 0.4547], ["Hf", 0.9627, 0.1833, 0.6973], ["O", 0.9726, 0.7589, 0.6471], ["Hf", 0.6019, 0.3767, 0.8573], ["Hf", 0.8864, 0.3856, 0.9071], ["O", 0.2381, 0.6355, 0.6426], ["Hf", 0.5996, 0.8523, 0.5861], ["Hf", 0.7421, 0.1113, 0.9004], ["O", 0.0512, 0.4533, 0.9075], ["O", 0.1193, 0.2908, 0.6708], ["O", 0.8879, 0.8668, 0.9881], ["O", 0.7716, 0.7859, 0.4894], ["O", 0.6434, 0.6204, 0.9934], ["O", 0.4667, 0.006, 0.5874], ["O", 0.4568, 0.2716, 0.8726], ["O", 0.8356, 0.5129, 0.6624], ["O", 0.4117, 0.2271, 0.6626], ["O", 0.2787, 0.0535, 0.8612], ["Hf", 0.5224, 0.0729, 0.6661], ["O", 0.561, 0.6118, 0.6991], ["O", 0.2572, 0.7659, 0.5594], ["Hf", 0.3125, 0.8998, 0.5996], ["O", 0.7881, 0.4922, 0.5785], ["O", 0.0553, 0.5358, 0.5955], ["O", 0.5753, 0.0239, 0.8872], ["O", 0.9784, 0.736, 0.5549], ["O", 0.1206, 0.1234, 0.4627], ["O", 0.8684, 0.3719, 0.4637], ["Hf", 0.6399, 0.8645, 0.852], ["Hf", 0.1358, 0.6145, 0.9068], ["O", 0.2535, 0.7039, 0.7972], ["O", 0.3413, 0.0101, 0.663], ["O", 0.5032, 0.1931, 0.9556], ["O", 0.0282, 0.5291, 0.495], ["O", 0.9191, 0.1979, 0.8792], ["O", 0.6756, 0.2082, 0.5949], ["O", 0.6986, 0.2384, 0.8102], ["O", 0.2534, 0.5291, 0.9535], ["O", 0.6621, 0.1684, 0.6938], ["O", 0.7112, 0.2903, 0.9022], ["Al", 0.4767, 0.3689, 0.6807], ["O", 0.3744, 0.8521, 0.4615], ["Hf", 0.9079, 0.2419, 0.8072], ["Hf", 0.7398, 0.3752, 0.6225], ["Hf", 0.411, 0.6597, 0.67], ["O", 0.9925, 0.6041, 0.7726], ["O", 0.5111, 0.6988, 0.7801], ["O", 0.1153, 0.0622, 0.6878], ["O", 0.3496, 0.4692, 0.6748], ["Hf", 0.584, 0.5328, 0.7562], ["O", 0.9347, 0.2868, 0.9617], ["Hf", 0.861, 0.8737, 0.5347], ["O", 0.2479, 0.2419, 0.911], ["O", 0.5125, 0.7474, 0.9498], ["O", 0.2507, 0.7492, 0.8807], ["O", 0.6974, 0.2178, 0.4946], ["O", 0.7085, 0.9881, 0.5569]]}, "structure_after_r2scan": {"lattice_angstrom": [[10.88, 0.0, 0.0], [0.0, 10.88, 0.0], [0.0, 0.0, 30.615]], "sites_fractional": [["Si", 0.0151, 0.0234, 0.4457], ["Si", 0.2152, 0.2361, 0.4493], ["Si", 0.9703, 0.479, 0.4466], ["Si", 0.2673, 0.7648, 0.4369], ["Si", 0.4667, 0.9743, 0.4435], ["Si", 0.7615, 0.2745, 0.4474], ["Si", 0.5152, 0.5279, 0.4395], ["Si", 0.722, 0.7339, 0.4408], ["Si", 0.1167, 0.3758, 0.4023], ["Si", 0.3631, 0.1277, 0.4039], ["Si", 0.1177, 0.8787, 0.4006], ["Si", 0.3747, 0.6267, 0.3936], ["Si", 0.6208, 0.374, 0.4011], ["Si", 0.8696, 0.1293, 0.4029], ["Si", 0.6181, 0.8798, 0.3992], ["Si", 0.8714, 0.6251, 0.4013], ["Si", 0.9971, 0.2493, 0.356], ["Si", 0.2478, 0.0011, 0.3559], ["Si", 0.9979, 0.748, 0.3562], ["Si", 0.2444, 0.4952, 0.3553], ["Si", 0.4955, 0.2462, 0.3574], ["Si", 0.7499, 0.0022, 0.3565], ["Si", 0.5021, 0.7532, 0.3527], ["Si", 0.7479, 0.4988, 0.3557], ["Si", 0.125, 0.125, 0.3109], ["Si", 0.375, 0.375, 0.3109], ["Si", 0.125, 0.625, 0.3109], ["Si", 0.375, 0.875, 0.3109], ["Si", 0.625, 0.125, 0.3109], ["Si", 0.875, 0.375, 0.3109], ["Si", 0.625, 0.625, 0.3109], ["Si", 0.875, 0.875, 0.3109], ["Si", 0.0, 0.0, 0.2665], ["Si", 0.25, 0.25, 0.2665], ["Si", 0.0, 0.5, 0.2665], ["Si", 0.25, 0.75, 0.2665], ["Si", 0.5, 0.0, 0.2665], ["Si", 0.75, 0.25, 0.2665], ["Si", 0.5, 0.5, 0.2665], ["Si", 0.75, 0.75, 0.2665], ["Si", 0.125, 0.375, 0.2221], ["Si", 0.375, 0.125, 0.2221], ["Si", 0.125, 0.875, 0.2221], ["Si", 0.375, 0.625, 0.2221], ["Si", 0.625, 0.375, 0.2221], ["Si", 0.875, 0.125, 0.2221], ["Si", 0.625, 0.875, 0.2221], ["Si", 0.875, 0.625, 0.2221], ["Si", 0.0, 0.25, 0.1777], ["Si", 0.25, 0.0, 0.1777], ["Si", 0.0, 0.75, 0.1777], ["Si", 0.25, 0.5, 0.1777], ["Si", 0.5, 0.25, 0.1777], ["Si", 0.75, 0.0, 0.1777], ["Si", 0.5, 0.75, 0.1777], ["Si", 0.75, 0.5, 0.1777], ["Si", 0.125, 0.125, 0.1333], ["Si", 0.375, 0.375, 0.1333], ["Si", 0.125, 0.625, 0.1333], ["Si", 0.375, 0.875, 0.1333], ["Si", 0.625, 0.125, 0.1333], ["Si", 0.875, 0.375, 0.1333], ["Si", 0.625, 0.625, 0.1333], ["Si", 0.875, 0.875, 0.1333], ["Si", 0.0093, 0.9932, 0.0893], ["Si", 0.2475, 0.2525, 0.09], ["Si", 0.004, 0.4973, 0.0886], ["Si", 0.2525, 0.7505, 0.0874], ["Si", 0.5006, 0.9993, 0.0874], ["Si", 0.753, 0.2453, 0.0884], ["Si", 0.5063, 0.4945, 0.0881], ["Si", 0.7515, 0.7493, 0.0885], ["Si", 0.1243, 0.3717, 0.0423], ["Si", 0.3685, 0.1274, 0.046], ["Si", 0.1355, 0.8772, 0.04], ["Si", 0.3825, 0.6257, 0.0449], ["Si", 0.6321, 0.3662, 0.0412], ["Si", 0.8839, 0.1186, 0.0473], ["Si", 0.6297, 0.8767, 0.0421], ["Si", 0.886, 0.6271, 0.0451], ["Si", 0.0128, 0.2258, 0.9997], ["Si", 0.2318, 0.0339, 0.9959], ["Si", 0.9918, 0.766, 0.9985], ["Si", 0.2756, 0.4815, 0.0037], ["Si", 0.4764, 0.2616, 0.0012], ["Si", 0.7891, 0.9743, 0.0022], ["Si", 0.5284, 0.7265, 0.0002], ["Si", 0.7486, 0.5149, 0.0029], ["O", 0.4157, 0.8574, 0.8339], ["O", 0.4452, 0.5092, 0.4863], ["O", 0.5012, 0.49, 0.8156], ["O", 0.2283, 0.6834, 0.4807], ["Hf", 0.1736, 0.4625, 0.6366], ["O", 0.0791, 0.1867, 0.818], ["O", 0.0654, 0.549, 0.6867], ["O", 0.9776, 0.6595, 0.8652], ["Al", 0.0977, 0.7206, 0.7748], ["O", 0.5142, 0.0361, 0.4879], ["O", 0.9036, 0.4036, 0.8323], ["O", 0.2812, 0.5192, 0.5519], ["O", 0.7514, 0.0473, 0.9579], ["O", 0.2442, 0.303, 0.495], ["Hf", 0.35, 0.3964, 0.9123], ["Hf", 0.4038, 0.1048, 0.9057], ["Hf", 0.1108, 0.6276, 0.5373], ["Hf", 0.8727, 0.6361, 0.6027], ["Hf", 0.2326, 0.1769, 0.6397], ["Hf", 0.6433, 0.6313, 0.919], ["Hf", 0.9116, 0.5027, 0.7197], ["O", 0.168, 0.041, 0.5999], ["Hf", 0.1092, 0.1428, 0.8791], ["O", 0.5205, 0.7472, 0.5387], ["Hf", 0.0195, 0.9441, 0.6349], ["O", 0.5777, 0.4165, 0.6393], ["O", 0.0471, 0.7069, 0.9539], ["O", 0.7326, 0.5188, 0.868], ["O", 0.6224, 0.9445, 0.7923], ["O", 0.2721, 0.9491, 0.7729], ["O", 0.8566, 0.1175, 0.7552], ["O", 0.7881, 0.7613, 0.8204], ["O", 0.7596, 0.532, 0.7622], ["Hf", 0.3818, 0.6516, 0.5199], ["O", 0.9379, 0.3324, 0.7397], ["Hf", 0.7746, 0.08, 0.6153], ["O", 0.4524, 0.2747, 0.5449], ["O", 0.1797, 0.8522, 0.649], ["O", 0.7516, 0.7791, 0.9024], ["Hf", 0.92, 0.8408, 0.8629], ["O", 0.3786, 0.3754, 0.9854], ["O", 0.7967, 0.9815, 0.8573], ["Al", 0.3133, 0.3523, 0.5429], ["O", 0.7869, 0.4999, 0.9507], ["O", 0.4973, 0.0294, 0.7332], ["Hf", 0.5749, 0.1519, 0.533], ["O", 0.284, 0.5144, 0.8696], ["O", 0.4464, 0.7882, 0.6227], ["O", 0.5216, 0.4751, 0.9088], ["O", 0.5498, 0.6975, 0.8668], ["O", 0.8588, 0.2467, 0.6449], ["O", 0.061, 0.9609, 0.8807], ["O", 0.5172, 0.3812, 0.7314], ["Hf", 0.671, 0.1092, 0.7614], ["Hf", 0.388, 0.6482, 0.8363], ["O", 0.9188, 0.9956, 0.5847], ["Hf", 0.452, 0.8732, 0.7698], ["O", 0.6338, 0.979, 0.6385], ["O", 0.0467, 0.839, 0.8105], ["O", 0.9579, 0.9655, 0.4902], ["Al", 0.1027, 0.7065, 0.67], ["Hf", 0.2295, 0.93, 0.7103], ["O", 0.1134, 0.1229, 0.9804], ["O", 0.2375, 0.3161, 0.5956], ["O", 0.8839, 0.0245, 0.6685], ["O", 0.3691, 0.8032, 0.7113], ["Hf", 0.2173, 0.8869, 0.8387], ["O", 0.7535, 0.7737, 0.588], ["O", 0.3101, 0.0082, 0.9516], ["O", 0.1107, 0.785, 0.7219], ["Hf", 0.8524, 0.5866, 0.8213], ["O", 0.6216, 0.6276, 0.4523], ["Hf", 0.9538, 0.186, 0.6962], ["O", 0.9654, 0.764, 0.6452], ["Hf", 0.5947, 0.3746, 0.8562], ["Hf", 0.8806, 0.3819, 0.9069], ["O", 0.2273, 0.6425, 0.6405], ["Hf", 0.5868, 0.8582, 0.5825], ["Hf", 0.7356, 0.1083, 0.8999], ["O", 0.0456, 0.4486, 0.9042], ["O", 0.109, 0.2939, 0.6675], ["O", 0.8868, 0.8689, 0.9854], ["O", 0.7664, 0.7907, 0.4871], ["O", 0.6395, 0.6188, 0.9916], ["O", 0.4495, 0.9976, 0.5763], ["O", 0.4505, 0.27, 0.8715], ["O", 0.83, 0.5185, 0.6601], ["O", 0.4056, 0.2332, 0.6618], ["O", 0.2722, 0.0531, 0.861], ["Hf", 0.5148, 0.0838, 0.6727], ["O", 0.5503, 0.6169, 0.6969], ["O", 0.2488, 0.7681, 0.5574], ["Hf", 0.3032, 0.903, 0.597], ["O", 0.7812, 0.5018, 0.5753], ["O", 0.0467, 0.5402, 0.5927], ["O", 0.5696, 0.022, 0.8859], ["O", 0.9694, 0.7399, 0.552], ["O", 0.1192, 0.1234, 0.4604], ["O", 0.8678, 0.3755, 0.4609], ["Hf", 0.6347, 0.8594, 0.8529], ["Hf", 0.1298, 0.6099, 0.9063], ["O", 0.2459, 0.7006, 0.7958], ["O", 0.3373, 0.0148, 0.6616], ["O", 0.4966, 0.1969, 0.954], ["O", 0.026, 0.5356, 0.4919], ["O", 0.9137, 0.1938, 0.8776], ["O", 0.6799, 0.2182, 0.5888], ["O", 0.6929, 0.2336, 0.8098], ["O", 0.2448, 0.5262, 0.9535], ["O", 0.6593, 0.1701, 0.6993], ["O", 0.7067, 0.2877, 0.9], ["Al", 0.4681, 0.3786, 0.6775], ["O", 0.3737, 0.8577, 0.4582], ["Hf", 0.9091, 0.239, 0.8075], ["Hf", 0.7372, 0.3822, 0.6192], ["Hf", 0.4007, 0.6673, 0.6684], ["O", 0.9858, 0.6043, 0.7706], ["O", 0.497, 0.6966, 0.7786], ["O", 0.1067, 0.066, 0.6867], ["O", 0.3421, 0.4755, 0.6688], ["Hf", 0.5754, 0.5366, 0.7545], ["O", 0.9338, 0.2816, 0.9596], ["Hf", 0.8536, 0.8795, 0.5323], ["O", 0.2443, 0.2409, 0.911], ["O", 0.508, 0.7452, 0.9486], ["O", 0.2418, 0.7454, 0.8793], ["O", 0.6951, 0.2244, 0.4914], ["O", 0.7005, 0.9937, 0.5542]]}, "definitions": "The barrier for holes is the channel's valence edge less the insulator's, and that for electrons is the insulator's conduction edge less the channel's. By our own rule, the glass's valence edge passes over one filled level for every 20 anions, which in oxides usually puts it 0.2 to 0.7 eV under the highest, and with nitrogen can put it further. Its conduction edge passes over up to as many empty levels that are spread over fewer than ten atoms.", "run_times": ["r²SCAN and HSE06 on the channel's crystal in our DFT code (8 atoms): 26 s on 16 vCPUs (Intel Xeon).", "melt, quench and vibrations of the glass with PET-MAD, 6 runs (103 atoms): 2,058 to 2,235 s each on 4 vCPUs (AMD EPYC).", "r²SCAN relaxation of the glass in our DFT code, 6 runs (103 atoms): 117 to 565 s each on 16 vCPUs (AMD EPYC, Intel Xeon).", "levels of the glass in our DFT code, once with HSE06 and twice with dielectric-dependent PBE0, 6 runs (103 atoms): 446 to 1,844 s each on 16 vCPUs (AMD EPYC, Intel Xeon).", "melt and quench of the insulator on the channel with PET-MAD, 10 runs (216 atoms): 785 to 1,199 s each on 16 vCPUs (AMD EPYC, Intel Xeon).", "r²SCAN relaxation of the stack in our DFT code, 10 runs (216 atoms): 155 to 498 s each on 16 vCPUs (AMD EPYC, Intel Xeon)."]}